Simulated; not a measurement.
{"reaction": "ZrCl3(OEt) → ZrHCl3 + MeCHO", "what": "β-Hydride elimination from OEt in trichloro(ethoxo)zirconium, in the gas", "ligands": {"OEt": "ethoxo"}, "about": "Each species is calculated as one uncharged molecule in vacuum, in its lowest form found, whatever its form in a real solid, liquid or vapour. Molecules are chosen to fill series, and some have never been made.", "series": ["β-Hydride elimination from OEt in MCl3(OEt), in the gas", "β-Hydride elimination from X in ZrCl3X, in the gas", "β-Hydride elimination from OEt in Zr(OEt)Z3, in the gas"], "method": {"program": "The DFT code, in Gaussian basis sets, with all electrons and scalar relativity (X2C).", "structures": "Shapes, conformers and spins were searched with the learned potential OrbMol-v2. The lowest few of each spin were then relaxed in PBE0-D3(BJ), which also gave the harmonic vibrations. That used x2c-TZVPPall on C and H, and the energies' basis on other atoms.", "energies": "Single points on those structures, each with a search for lower electronic states, in x2c-TZVPPall (quadruple zeta from K on) with added diffuse functions, and with no counterpoise correction. Open shells are unrestricted, and so is a singlet where that lowers it. Each species has the spin that is lowest in ωB97M-V, which is the main method. ωB97M(2) is a double hybrid.", "CCSD(T)": "On restricted Hartree–Fock orbitals, in x2c-TZVPPall, plus MP2's change on going to x2c-QZVPPall with added diffuse functions. Hf to Hg instead have cc-pwCVTZ-PP and cc-pwCVQZ-PP, with core potentials. The valence is correlated, with any shells just under it, and the rest is frozen. It isn't extrapolated to a complete basis.", "thermal_terms": "An ideal gas at 1 bar, of rigid rotors with PBE0-D3(BJ)'s unscaled harmonic vibrations. The entropy of modes under about 100 cm⁻¹ is damped by Grimme's formula. Only one conformer counts, so entropies and free energies of floppy molecules are rough. All the methods share these terms, and the spin–orbit shift.", "charges_and_bond_orders": "Intrinsic charges and spin populations come from the DFT code's own form of intrinsic atomic orbitals, and bond orders are Wiberg–Mayer indices in similar orbitals.", "spin_orbit_coupling": "Its shift is that of self-consistent two-component PBE0, in a triple-zeta basis with spin–orbit core potentials on heavy atoms. A light degenerate radical has its first-order lowering instead, and a free F, Cl or Br atom has its hydride's shift plus that lowering (an atom's from the DFT code's built-in PBE atom)."}, "check_against_measurements": "This kind of step is unchecked, as the check had no such case. On 16 measured enthalpies of reductive elimination (of H2, CH4, SiH4 or a halogen, mostly from groups 13 and 14), ωB97M-V is off by a mean of 11 kJ/mol (3.7%), and passes the marks that were set beforehand.", "check_of_the_search": "Of 139 random reactions that were searched again, with 2.5 times the effort and other random starts, 0 of 263 species and 2 of 32 saddles came out over 4 kJ/mol lower. The largest fall in a barrier was 41 kJ/mol (13%). The reaction enthalpies moved by a mean of 0.1 kJ/mol (0.04%). That leaves out 1 whose repeat hadn't ended.", "products_less_reactants": {"enthalpy_at_298_K_kJ_per_mol": {"ωB97M-V": 267.0, "PBE0-D3(BJ)": 275.2, "r²SCAN-D4": 274.2, "ωB97M(2)": 274.3, "CCSD(T)": 272.3}, "agreement": "The 5 values agree on its sign. They span 8 kJ/mol, or 3% of ωB97M-V's.", "its_parts_kJ_per_mol": {"ωB97M-V electronic energy": 289.4, "spin–orbit shift": -0.1, "PBE0-D3(BJ) zero-point energy": -23.1, "heating to 298 K": 0.8}, "PBE0-D3(BJ)_entropy_at_298_K_J_per_mol_K": 161, "ωB97M-V_Gibbs_energy_at_1_bar_kJ_per_mol": {"298 K": 219, "500 K": 183, "700 K": 148}, "D3(BJ)_dispersion's_part_of_PBE0's_value_kJ_per_mol": 9.2}, "barrier": {"path": "One step, in the reactant's spin, in which a hydrogen moves from the ligand's β carbon to the centre, through a four-membered ring. No other mechanism was searched, and one may be faster.", "search": "It's the lowest found in 16 tries with the learned potential OrbMol-v2, refined in PBE0-D3(BJ). It was followed downhill to both sides in PBE0-D3(BJ) too. ", "check_against_measurements": "This reaction counts as unchecked, as the check had too few cases like it. A check on 9 measured activation energies (of β-hydride elimination from alkyls of B, Al and Ga, and of the decay of SiH4, Si2H6 and GeH4) missed its marks, as only 5 gave a saddle in PBE0. With ωB97M-V added for such saddles, 9 of the same cases give one, and ωB97M-V is off by a mean of 10 kJ/mol (6.3%), and most on Si2H6, whose saddle lies under its products. Its changes between like molecules are 83% off, and too few are clear for a verdict.", "notes": ["In enthalpy the saddle lies below the separate products, so parting those takes more than this barrier."], "from_the_separate_reactants_to_the_saddle_without_tunnelling": {"enthalpy_at_298_K_kJ_per_mol": {"ωB97M-V": 209.1, "PBE0-D3(BJ)": 217.8, "r²SCAN-D4": 212.2, "ωB97M(2)": 216.7, "CCSD(T)": 216.9}, "agreement": "The 5 values agree on its sign. They span 9 kJ/mol, or 4% of ωB97M-V's.", "its_parts_kJ_per_mol": {"ωB97M-V electronic energy": 227.2, "spin–orbit shift": 0.0, "PBE0-D3(BJ) zero-point energy": -17.4, "heating to 298 K": -0.7}, "PBE0-D3(BJ)_entropy_at_298_K_J_per_mol_K": -2, "ωB97M-V_Gibbs_energy_at_1_bar_kJ_per_mol": {"298 K": 210, "500 K": 209, "700 K": 208}, "D3(BJ)_dispersion's_part_of_PBE0's_value_kJ_per_mol": -2.0}, "saddle_in_PBE0-D3(BJ)": {"imaginary_wavenumber_cm⁻¹": 104, "breaking": [{"bond": "C–H", "length_Å": 2.359, "order": 0.06}, {"bond": "Zr–O", "length_Å": 2.246, "order": 0.34}], "forming": [{"bond": "Zr–H", "length_Å": 1.864, "order": 0.76}], "moving_hydrogen's_intrinsic_charge_e": -0.3, "centre's_intrinsic_charge_e": 1.24, "atoms_Å": "Zr 0.000 0.000 0.000; Cl 2.160 0.725 0.571; Cl -1.462 1.350 -1.248; Cl 0.480 -1.715 -1.512; C -2.751 0.507 3.020; C -1.335 0.318 2.661; O -0.747 1.029 1.851; H -3.273 -0.443 2.874; H -2.817 0.729 4.090; H -3.213 1.295 2.431; H -0.809 -1.316 1.043; H -0.782 -0.466 3.194"}}, "rates": {"method": "Transition-state theory for this one path, with no tunnelling or recrossing. It's capped where the step or its reverse would outrun the collisions of hard spheres 5 Å across. It's the forward rate alone, in the high-pressure limit, so a small molecule at a reactor's pressure can be far slower, and a surface far faster. The rates aren't checked against measurements, and an error of 10 kJ/mol changes one 8-fold at 300 °C. The methods share their entropies, whose error can be tenfold too, and isn't in the spread.", "200 °C": {"log10_of_the_rate_per_s": {"ωB97M-V": -11.0, "PBE0-D3(BJ)": -11.9, "r²SCAN-D4": -11.8, "ωB97M(2)": -11.8, "CCSD(T)": -11.6}, "spread_across_methods_in_powers_of_ten": 0.9, "in_ωB97M-V": {"set_by": "the products' parting", "ΔH_kJ_per_mol": 266, "log10_of_the_prefactor_of_exp(−ΔH/RT)_per_s": 18.4}}, "300 °C": {"log10_of_the_rate_per_s": {"ωB97M-V": -6.0, "PBE0-D3(BJ)": -6.8, "r²SCAN-D4": -6.4, "ωB97M(2)": -6.6, "CCSD(T)": -6.7}, "spread_across_methods_in_powers_of_ten": 0.8, "in_ωB97M-V": {"set_by": "the saddle", "ΔH_kJ_per_mol": 209, "log10_of_the_prefactor_of_exp(−ΔH/RT)_per_s": 13.1}}, "400 °C": {"log10_of_the_rate_per_s": {"ωB97M-V": -3.0, "PBE0-D3(BJ)": -3.7, "r²SCAN-D4": -3.3, "ωB97M(2)": -3.6, "CCSD(T)": -3.6}, "spread_across_methods_in_powers_of_ten": 0.7, "in_ωB97M-V": {"set_by": "the saddle", "ΔH_kJ_per_mol": 209, "log10_of_the_prefactor_of_exp(−ΔH/RT)_per_s": 13.2}}}, "species": [{"species": "ZrCl3(OEt)", "name": "trichloro(ethoxo)zirconium", "formula": "C2H5Cl3OZr", "spin": "singlet", "starts_relaxed": {"by the learned potential": 24, "by DFT, until clearly higher": 2}, "in_PBE0-D3(BJ)": {"bonds_to_the_centre": [{"ligand": "Cl", "count": 3, "distances_Å": {"Zr–Cl": 2.344}, "bond_order": 0.98, "relaxed_force_constant_N_per_m": 229, "ligand's_intrinsic_charge_e": -0.38}, {"ligand": "OEt", "count": 1, "distances_Å": {"Zr–O": 1.861}, "bond_order": 1.18, "relaxed_force_constant_N_per_m": 468, "ligand's_intrinsic_charge_e": -0.23}], "angles_degrees": {"Cl–Zr–Cl": [111], "Cl–Zr–O": [108]}, "centre's_charge_e": {"intrinsic": 1.36, "Bader": 2.45}, "dipole_moment_D": 3.71, "highest_filled_level_eV": -9.05, "orbital_gap_eV": 7.25, "zero_point_energy_kJ_per_mol": 194.1, "entropy_at_298_K_J_per_mol_K": 446, "strongest_harmonic_infrared_bands_[cm⁻¹,km/mol]": [[415, 251], [567, 49], [1186, 570], [3047, 42], [3140, 39]], "atoms_Å": "Zr 0.000 0.000 0.000; Cl 2.170 0.751 0.470; Cl -1.317 1.748 -0.838; Cl 0.041 -1.798 -1.504; C -2.730 -0.219 2.932; C -1.429 -0.966 2.773; O -0.773 -0.585 1.589; H -3.223 -0.524 3.857; H -2.557 0.857 2.973; H -3.402 -0.430 2.099; H -1.598 -2.046 2.731; H -0.755 -0.764 3.610"}}, {"species": "ZrHCl3", "name": "trichlorohydridozirconium", "formula": "HCl3Zr", "spin": "singlet", "starts_relaxed": {"by the learned potential": 16, "by DFT, until clearly higher": 3}, "in_PBE0-D3(BJ)": {"bonds_to_the_centre": [{"ligand": "H", "count": 1, "distances_Å": {"Zr–H": 1.824}, "bond_order": 0.87, "relaxed_force_constant_N_per_m": 175, "ligand's_intrinsic_charge_e": -0.27}, {"ligand": "Cl", "count": 3, "distances_Å": {"Zr–Cl": 2.316}, "bond_order": 1.07, "relaxed_force_constant_N_per_m": 245, "ligand's_intrinsic_charge_e": -0.32}], "angles_degrees": {"Cl–Zr–Cl": [113, 114], "Cl–Zr–H": [105]}, "centre's_charge_e": {"intrinsic": 1.24, "Bader": 2.3}, "dipole_moment_D": 0.15, "highest_filled_level_eV": -9.16, "orbital_gap_eV": 6.48, "zero_point_energy_kJ_per_mol": 25.2, "entropy_at_298_K_J_per_mol_K": 346, "strongest_harmonic_infrared_bands_[cm⁻¹,km/mol]": [[384, 12], [397, 59], [504, 295], [1745, 245]], "atoms_Å": "Zr 0.000 0.000 0.000; H 0.435 -1.769 0.099; Cl 0.145 0.534 -2.249; Cl 1.575 1.089 1.302; Cl -2.151 0.147 0.848"}}, {"species": "MeCHO", "name": "acetaldehyde", "formula": "C2H4O", "smiles": "CC=O", "spin": "singlet"}], "run_times": ["search over shapes, conformers and spins, with the learned potential OrbMol-v2, 3 runs (5 to 12 atoms): 18 to 48 s each on 4 vCPUs (AMD EPYC).", "PBE0-D3(BJ) relaxations and vibrations, in the DFT code (12 atoms): 325 s on 8 vCPUs (AMD EPYC).", "single points in four functionals, with PBE0's charges and bond orders, in the DFT code, 2 runs (12 atoms): 120 to 125 s each on 8 vCPUs (AMD EPYC).", "PBE0-D3(BJ) relaxations and vibrations, in the DFT code, 2 runs (5 to 7 atoms): 23 to 275 s each on 4 vCPUs (AMD EPYC).", "single points in four functionals, with PBE0's charges and bond orders, in the DFT code, 2 runs (5 to 7 atoms): 18 to 81 s each on 4 vCPUs (AMD EPYC).", "PBE0 single points without and with spin–orbit coupling, in the DFT code, 4 runs (5 to 12 atoms): 4 to 35 s each on 4 vCPUs (AMD EPYC).", "CCSD(T) in a triple-zeta basis, and MP2 in a quadruple-zeta one, in the DFT code, 2 runs (12 atoms): 173 s each on 16 vCPUs (AMD EPYC).", "CCSD(T) in a triple-zeta basis, and MP2 in a quadruple-zeta one, in the DFT code (5 atoms): 27 s on 8 vCPUs (AMD EPYC).", "CCSD(T) in a triple-zeta basis, and MP2 in a quadruple-zeta one, in the DFT code (7 atoms): 10 s on 4 vCPUs (AMD EPYC).", "search for the saddle point, with the learned potential OrbMol-v2 (12 atoms): 130 s on 4 vCPUs (AMD EPYC).", "PBE0-D3(BJ) saddle search and vibrations, in the DFT code (12 atoms): 670 s on 8 vCPUs (Intel Xeon)."]}